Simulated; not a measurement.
{"material": "amorphous Al₂Be₂O₅ on GaN", "family": "amorphous insulators on GaN and silicon carbide", "design": {"channel": "GaN", "host": "Al", "guest": "Be", "share": 0.5, "nitrogen": 0}, "what": "one periodic stack of amorphous Al₂Be₂O₅ and GaN(0001), with two interfaces", "formula": "Al32Be32Ga120H18N120O89", "method": "Quenched from the melt with the learned potential PET-MAD, and partly relaxed in r²SCAN with the channel's inner planes held. The barriers use this stack's line-up, HSE06 edges for the channel, and dielectric-dependent PBE0 edges for the vibrating glass. The channel is two mirrored halves, whose backs are capped with hydrogen and face each other across a gap.", "check_against_measurements": {"summary": "Barriers for holes were compared with 18 photoemission values from three groups, mostly of simple oxides on GaN. A change of insulator within one group's values was 0.63 eV off, against 1.03 eV for predicting no change, but among the metal oxides alone it was hardly better than predicting no change. Barriers for electrons failed the same check (1.6 eV off, no better than no change), and oxynitrides, the interface's own dipole and the other properties are unchecked.", "properties": {"barrier for holes": {"bar": "missed, with an error in a change of 0.63 eV, where 0.5 was allowed and predicting no change gives 1.03", "least_change_taken_as_resolved": "0.65 eV"}}, "failed": {"barrier for electrons": "an error in a change of 1.63 eV, against a bar of 0.50 and 1.60 for predicting no change"}}, "known_limit": "Against 12 measured cases on GaN and SiC, ten of this method's conduction edges were within about 0.8 eV, as often high as low. MgO's was about 3 eV too low, and that of an oxide of Al and Ti 1.5 eV too high. So a change in the barrier for electrons between insulators was no better than predicting none.", "caveats": ["By our own rule, a cell is partly crystallised if its cations' strongest Bragg peak is over half a perfect crystal's. Glassy ones have 0.15 to 0.4 of it, and some lie between.", "The hybrid's gaps of these glasses can miss those of real films by about 2 eV either way. Silica's is 9.9 eV against a measured 8.9 (Afanas'ev and Stesmans, 2000), and MgO's barriers on GaN are 2.3 eV for holes and 0.1 for electrons, against a measured 1.2 and 2.8 (Supardan and colleagues, 2019)."], "against_photoemission": "This very pair wasn't compared. In the check's Al₂O₃ on GaN, the insulator's conduction edge over the channel's valence edge is 0.13 eV above the median of 3 series of measurements (whose values span 0.8 eV), and the barrier for holes is within 0.1 eV of the median of 2 series of measurements (whose values span 0.8 eV). In the check's Al₀.₆₄Ti₀.₃₆O₁.₆₈ on GaN, the insulator's conduction edge over the channel's valence edge is 1.55 eV above one group's measured value, and the barrier for holes is 0.66 eV above one group's measured value. This design may miss by another amount.", "quench_ps": 14.1, "partly_crystallised": false, "strongest_bragg_peak_of_the_cations": 0.146, "barriers_ev": {"electrons": 3.564, "holes": 0.952}, "r2scan_gap_at_one_k_point_ev": 0.546, "largest_force_left_ev_angstrom": 0.368, "structure_from_learned_potential": {"lattice_angstrom": [[9.567, 5.524, 0.0], [-9.567, 5.524, 0.0], [0.0, 0.0, 47.186]], "sites_fractional": [["Ga", 0.0012, 0.5, 0.5941], ["Ga", 0.1581, 0.829, 0.5953], ["Ga", 0.9968, 0.0028, 0.5924], ["Ga", 0.1761, 0.3383, 0.5957], ["Ga", 0.3418, 0.6712, 0.5931], ["Ga", 0.3368, 0.1674, 0.5941], ["Ga", 0.5015, 0.5038, 0.5926], ["Ga", 0.6673, 0.8398, 0.5952], ["Ga", 0.4992, 1.0, 0.5928], ["Ga", 0.6679, 0.3317, 0.5935], ["Ga", 0.8252, 0.6639, 0.5916], ["Ga", 0.8351, 0.1667, 0.5921], ["N", 0.1689, 0.6678, 0.5825], ["N", 0.3274, 0.9959, 0.5817], ["N", 0.1691, 0.1675, 0.5819], ["N", 0.3347, 0.5023, 0.5796], ["N", 0.5031, 0.8386, 0.5795], ["N", 0.5026, 0.3348, 0.5808], ["N", 0.6645, 0.6732, 0.5797], ["N", 0.8324, 0.0014, 0.5793], ["N", 0.6668, 0.1662, 0.5799], ["N", 0.8335, 0.4997, 0.5808], ["N", 0.9964, 0.8333, 0.5805], ["N", 0.0066, 0.336, 0.5815], ["Ga", 0.1674, 0.6671, 0.5399], ["Ga", 0.3322, 0.9991, 0.5396], ["Ga", 0.1671, 0.1674, 0.5397], ["Ga", 0.3332, 0.5001, 0.539], ["Ga", 0.5011, 0.8339, 0.5389], ["Ga", 0.5005, 0.3336, 0.5393], ["Ga", 0.6659, 0.6682, 0.5389], ["Ga", 0.8325, 0.9994, 0.5386], ["Ga", 0.6666, 0.1663, 0.5388], ["Ga", 0.8333, 0.4995, 0.5391], ["Ga", 0.0, 0.8336, 0.5391], ["Ga", 0.0017, 0.3339, 0.5397], ["N", 0.0, 0.5, 0.526], ["N", 0.1667, 0.8333, 0.526], ["N", 0.0, 0.0, 0.526], ["N", 0.1667, 0.3333, 0.526], ["N", 0.3333, 0.6667, 0.526], ["N", 0.3333, 0.1667, 0.526], ["N", 0.5, 0.5, 0.526], ["N", 0.6667, 0.8333, 0.526], ["N", 0.5, 0.0, 0.526], ["N", 0.6667, 0.3333, 0.526], ["N", 0.8333, 0.6667, 0.526], ["N", 0.8333, 0.1667, 0.526], ["Ga", 0.0, 0.5, 0.4845], ["Ga", 0.1667, 0.8333, 0.4845], ["Ga", 0.0, 0.0, 0.4845], ["Ga", 0.1667, 0.3333, 0.4845], ["Ga", 0.3333, 0.6667, 0.4845], ["Ga", 0.3333, 0.1667, 0.4845], ["Ga", 0.5, 0.5, 0.4845], ["Ga", 0.6667, 0.8333, 0.4845], ["Ga", 0.5, 0.0, 0.4845], ["Ga", 0.6667, 0.3333, 0.4845], ["Ga", 0.8333, 0.6667, 0.4845], ["Ga", 0.8333, 0.1667, 0.4845], ["N", 0.1667, 0.6667, 0.471], ["N", 0.3333, 1.0, 0.471], ["N", 0.1667, 0.1667, 0.471], ["N", 0.3333, 0.5, 0.471], ["N", 0.5, 0.8333, 0.471], ["N", 0.5, 0.3333, 0.471], ["N", 0.6667, 0.6667, 0.471], ["N", 0.8333, 1.0, 0.471], ["N", 0.6667, 0.1667, 0.471], ["N", 0.8333, 0.5, 0.471], ["N", 0.0, 0.8333, 0.471], ["N", 1.0, 0.3333, 0.471], ["Ga", 0.1667, 0.6667, 0.4295], ["Ga", 0.3333, 1.0, 0.4295], ["Ga", 0.1667, 0.1667, 0.4295], ["Ga", 0.3333, 0.5, 0.4295], ["Ga", 0.5, 0.8333, 0.4295], ["Ga", 0.5, 0.3333, 0.4295], ["Ga", 0.6667, 0.6667, 0.4295], ["Ga", 0.8333, 1.0, 0.4295], ["Ga", 0.6667, 0.1667, 0.4295], ["Ga", 0.8333, 0.5, 0.4295], ["Ga", 0.0, 0.8333, 0.4295], ["Ga", 1.0, 0.3333, 0.4295], ["N", 0.0, 0.5, 0.4159], ["N", 0.1667, 0.8333, 0.4159], ["N", 0.0, 0.0, 0.4159], ["N", 0.1667, 0.3333, 0.4159], ["N", 0.3333, 0.6667, 0.4159], ["N", 0.3333, 0.1667, 0.4159], ["N", 0.5, 0.5, 0.4159], ["N", 0.6667, 0.8333, 0.4159], ["N", 0.5, 0.0, 0.4159], ["N", 0.6667, 0.3333, 0.4159], ["N", 0.8333, 0.6667, 0.4159], ["N", 0.8333, 0.1667, 0.4159], ["Ga", 0.0, 0.5, 0.3744], ["Ga", 0.1667, 0.8333, 0.3744], ["Ga", 0.0, 0.0, 0.3744], ["Ga", 0.1667, 0.3333, 0.3744], ["Ga", 0.3333, 0.6667, 0.3744], ["Ga", 0.3333, 0.1667, 0.3744], ["Ga", 0.5, 0.5, 0.3744], ["Ga", 0.6667, 0.8333, 0.3744], ["Ga", 0.5, 0.0, 0.3744], ["Ga", 0.6667, 0.3333, 0.3744], ["Ga", 0.8333, 0.6667, 0.3744], ["Ga", 0.8333, 0.1667, 0.3744], ["N", 0.1667, 0.6667, 0.3609], ["N", 0.3333, 1.0, 0.3609], ["N", 0.1667, 0.1667, 0.3609], ["N", 0.3333, 0.5, 0.3609], ["N", 0.5, 0.8333, 0.3609], ["N", 0.5, 0.3333, 0.3609], ["N", 0.6667, 0.6667, 0.3609], ["N", 0.8333, 1.0, 0.3609], ["N", 0.6667, 0.1667, 0.3609], ["N", 0.8333, 0.5, 0.3609], ["N", 0.0, 0.8333, 0.3609], ["N", 1.0, 0.3333, 0.3609], ["H", 0.3333, 1.0, 0.3393], ["H", 0.1667, 0.1667, 0.3393], ["H", 0.3333, 0.5, 0.3393], ["H", 0.5, 0.8333, 0.3393], ["H", 0.6667, 0.6667, 0.3393], ["H", 0.6667, 0.1667, 0.3393], ["H", 0.8333, 0.5, 0.3393], ["H", 0.0, 0.8333, 0.3393], ["H", 1.0, 0.3333, 0.3393], ["Ga", 1.0, 0.498, 0.0039], ["Ga", 0.1668, 0.8275, 0.9994], ["Ga", 0.0075, 0.997, 0.0028], ["Ga", 0.1712, 0.34, 0.9994], ["Ga", 0.345, 0.667, 0.9955], ["Ga", 0.33, 0.1613, 0.0004], ["Ga", 0.5002, 0.4949, 0.9986], ["Ga", 0.6732, 0.8331, 0.9993], ["Ga", 0.5, 0.9995, 0.0068], ["Ga", 0.6668, 0.3327, 0.9974], ["Ga", 0.832, 0.6692, 0.9966], ["Ga", 0.8376, 0.1587, 0.0022], ["N", 0.1735, 0.6617, 0.0116], ["N", 0.333, 0.9973, 0.0149], ["N", 0.17, 0.1725, 0.0139], ["N", 0.3379, 0.5023, 0.0132], ["N", 0.5035, 0.8339, 0.0127], ["N", 0.5011, 0.3285, 0.0131], ["N", 0.6621, 0.6623, 0.0133], ["N", 0.8375, 0.9941, 0.0156], ["N", 0.671, 0.1669, 0.0125], ["N", 0.8328, 0.499, 0.0117], ["N", 0.0009, 0.8261, 0.0144], ["N", 0.0004, 0.3325, 0.0142], ["Ga", 0.1694, 0.6673, 0.0545], ["Ga", 0.3317, 0.9999, 0.0561], ["Ga", 0.1673, 0.1682, 0.0552], ["Ga", 0.3347, 0.5008, 0.0543], ["Ga", 0.5003, 0.8309, 0.0551], ["Ga", 0.5001, 0.3334, 0.0545], ["Ga", 0.6659, 0.6656, 0.0543], ["Ga", 0.8335, 0.9982, 0.0559], ["Ga", 0.6686, 0.1688, 0.0554], ["Ga", 0.8322, 0.5007, 0.0544], ["Ga", 0.9992, 0.8313, 0.0551], ["Ga", 0.0011, 0.3332, 0.0557], ["N", 0.0, 0.5, 0.0686], ["N", 0.1667, 0.8333, 0.0686], ["N", 0.0, 0.0, 0.0686], ["N", 0.1667, 0.3333, 0.0686], ["N", 0.3333, 0.6667, 0.0686], ["N", 0.3333, 0.1667, 0.0686], ["N", 0.5, 0.5, 0.0686], ["N", 0.6667, 0.8333, 0.0686], ["N", 0.5, 0.0, 0.0686], ["N", 0.6667, 0.3333, 0.0686], ["N", 0.8333, 0.6667, 0.0686], ["N", 0.8333, 0.1667, 0.0686], ["Ga", 0.0, 0.5, 0.1101], ["Ga", 0.1667, 0.8333, 0.1101], ["Ga", 0.0, 0.0, 0.1101], ["Ga", 0.1667, 0.3333, 0.1101], ["Ga", 0.3333, 0.6667, 0.1101], ["Ga", 0.3333, 0.1667, 0.1101], ["Ga", 0.5, 0.5, 0.1101], ["Ga", 0.6667, 0.8333, 0.1101], ["Ga", 0.5, 0.0, 0.1101], ["Ga", 0.6667, 0.3333, 0.1101], ["Ga", 0.8333, 0.6667, 0.1101], ["Ga", 0.8333, 0.1667, 0.1101], ["N", 0.1667, 0.6667, 0.1236], ["N", 0.3333, 1.0, 0.1236], ["N", 0.1667, 0.1667, 0.1236], ["N", 0.3333, 0.5, 0.1236], ["N", 0.5, 0.8333, 0.1236], ["N", 0.5, 0.3333, 0.1236], ["N", 0.6667, 0.6667, 0.1236], ["N", 0.8333, 1.0, 0.1236], ["N", 0.6667, 0.1667, 0.1236], ["N", 0.8333, 0.5, 0.1236], ["N", 0.0, 0.8333, 0.1236], ["N", 1.0, 0.3333, 0.1236], ["Ga", 0.1667, 0.6667, 0.1651], ["Ga", 0.3333, 1.0, 0.1651], ["Ga", 0.1667, 0.1667, 0.1651], ["Ga", 0.3333, 0.5, 0.1651], ["Ga", 0.5, 0.8333, 0.1651], ["Ga", 0.5, 0.3333, 0.1651], ["Ga", 0.6667, 0.6667, 0.1651], ["Ga", 0.8333, 1.0, 0.1651], ["Ga", 0.6667, 0.1667, 0.1651], ["Ga", 0.8333, 0.5, 0.1651], ["Ga", 0.0, 0.8333, 0.1651], ["Ga", 1.0, 0.3333, 0.1651], ["N", 0.0, 0.5, 0.1787], ["N", 0.1667, 0.8333, 0.1787], ["N", 0.0, 0.0, 0.1787], ["N", 0.1667, 0.3333, 0.1787], ["N", 0.3333, 0.6667, 0.1787], ["N", 0.3333, 0.1667, 0.1787], ["N", 0.5, 0.5, 0.1787], ["N", 0.6667, 0.8333, 0.1787], ["N", 0.5, 0.0, 0.1787], ["N", 0.6667, 0.3333, 0.1787], ["N", 0.8333, 0.6667, 0.1787], ["N", 0.8333, 0.1667, 0.1787], ["Ga", 0.0, 0.5, 0.2202], ["Ga", 0.1667, 0.8333, 0.2202], ["Ga", 0.0, 0.0, 0.2202], ["Ga", 0.1667, 0.3333, 0.2202], ["Ga", 0.3333, 0.6667, 0.2202], ["Ga", 0.3333, 0.1667, 0.2202], ["Ga", 0.5, 0.5, 0.2202], ["Ga", 0.6667, 0.8333, 0.2202], ["Ga", 0.5, 0.0, 0.2202], ["Ga", 0.6667, 0.3333, 0.2202], ["Ga", 0.8333, 0.6667, 0.2202], ["Ga", 0.8333, 0.1667, 0.2202], ["N", 0.1667, 0.6667, 0.2337], ["N", 0.3333, 1.0, 0.2337], ["N", 0.1667, 0.1667, 0.2337], ["N", 0.3333, 0.5, 0.2337], ["N", 0.5, 0.8333, 0.2337], ["N", 0.5, 0.3333, 0.2337], ["N", 0.6667, 0.6667, 0.2337], ["N", 0.8333, 1.0, 0.2337], ["N", 0.6667, 0.1667, 0.2337], ["N", 0.8333, 0.5, 0.2337], ["N", 0.0, 0.8333, 0.2337], ["N", 1.0, 0.3333, 0.2337], ["H", 0.3333, 1.0, 0.2553], ["H", 0.1667, 0.1667, 0.2553], ["H", 0.3333, 0.5, 0.2553], ["H", 0.5, 0.8333, 0.2553], ["H", 0.6667, 0.6667, 0.2553], ["H", 0.6667, 0.1667, 0.2553], ["H", 0.8333, 0.5, 0.2553], ["H", 0.0, 0.8333, 0.2553], ["H", 1.0, 0.3333, 0.2553], ["O", 0.1154, 0.8189, 0.749], ["Al", 0.3621, 0.5619, 0.745], ["Be", 0.4032, 0.2494, 0.7548], ["O", 0.8917, 0.3647, 0.9409], ["Al", 0.1288, 0.6687, 0.836], ["O", 0.4141, 0.3433, 0.6826], ["O", 0.4543, 0.5841, 0.7755], ["Al", 0.5507, 0.6264, 0.8078], ["O", 0.603, 0.6816, 0.9234], ["Be", 0.8386, 0.7747, 0.7981], ["O", 0.7063, 0.8685, 0.9612], ["Al", 0.9847, 0.1369, 0.8886], ["Be", 0.4275, 0.1166, 0.7982], ["Al", 0.4647, 0.2909, 0.9462], ["Be", 0.2006, 0.1934, 0.8476], ["Al", 0.8191, 0.6592, 0.6961], ["Al", 0.5076, 0.8522, 0.6486], ["O", 0.6748, 0.2961, 0.6328], ["O", 0.0981, 0.3589, 0.8108], ["Al", 0.5128, 0.3414, 0.8433], ["O", 0.4356, 0.765, 0.8725], ["O", 0.8169, 0.6938, 0.7319], ["Be", 0.8839, 0.5387, 0.8051], ["O", 0.4092, 0.6715, 0.9585], ["O", 0.2813, 0.228, 0.7328], ["Be", 0.3872, 0.6813, 0.8441], ["Al", 0.9233, 0.458, 0.7069], ["O", 0.0157, 0.9951, 0.7259], ["Be", 0.8109, 0.4214, 0.7529], ["Al", 0.9137, 0.6892, 0.856], ["O", 0.1744, 0.1411, 0.6792], ["Be", 0.6052, 0.3966, 0.7929], ["O", 0.4438, 0.43, 0.961], ["O", 0.5164, 0.5219, 0.6312], ["O", 0.5626, 0.5168, 0.8733], ["O", 0.0815, 0.7854, 0.6332], ["Be", 0.6784, 0.0555, 0.9089], ["Al", 0.8432, 0.1564, 0.7024], ["O", 0.0715, 0.5011, 0.8505], ["O", 0.1701, 0.3975, 0.9616], ["Be", 0.9583, 0.8711, 0.9008], ["O", 0.5126, 0.8864, 0.6846], ["Al", 0.2558, 0.5869, 0.6898], ["O", 0.185, 0.8419, 0.9621], ["O", 0.534, 0.3896, 0.762], ["Be", 0.7463, 0.7492, 0.9423], ["Al", 0.8544, 0.9105, 0.8497], ["O", 0.3201, 0.1355, 0.9612], ["Be", 0.7326, 0.291, 0.9368], ["Be", 0.8316, 0.0235, 0.6447], ["Al", 0.04, 0.0442, 0.8013], ["Al", 0.8987, 0.0122, 0.9469], ["Be", 0.0628, 0.3926, 0.733], ["O", 0.9339, 0.5948, 0.6838], ["O", 0.0907, 0.4649, 0.7013], ["O", 0.4296, 0.9998, 0.8149], ["O", 0.5218, 0.2586, 0.8097], ["O", 0.6572, 0.5901, 0.6791], ["O", 0.4966, 0.5528, 0.7245], ["Al", 0.3057, 0.9364, 0.7512], ["O", 0.5632, 0.9086, 0.9178], ["O", 0.8132, 0.1113, 0.8884], ["O", 0.7993, 0.6693, 0.6307], ["Al", 0.3481, 0.5017, 0.9427], ["O", 0.6291, 0.3091, 0.9589], ["O", 0.3653, 0.9567, 0.8914], ["O", 0.646, 0.1764, 0.9135], ["O", 0.9353, 0.8326, 0.6792], ["Be", 0.1705, 0.4444, 0.8405], ["Al", 0.8389, 0.3154, 0.646], ["O", 0.3695, 0.1026, 0.7666], ["Be", 0.4103, 0.8222, 0.7104], ["Be", 0.6745, 0.2508, 0.7051], ["O", 0.7758, 0.4547, 0.7826], ["O", 0.3244, 0.5172, 0.8472], ["Al", 0.4887, 0.1446, 0.8953], ["O", 0.6843, 0.1171, 0.7171], ["Al", 0.6693, 0.6803, 0.8894], ["O", 0.5758, 0.4875, 0.8179], ["O", 0.9572, 0.9797, 0.6313], ["O", 0.8503, 0.1732, 0.6314], ["O", 0.3078, 0.4553, 0.9082], ["Be", 0.5664, 0.7926, 0.9375], ["O", 0.8588, 0.8802, 0.9227], ["Be", 0.6555, 0.5906, 0.6472], ["O", 0.8423, 0.2629, 0.8427], ["Be", 0.2001, 0.8838, 0.8876], ["O", 0.544, 0.162, 0.684], ["O", 0.976, 0.4842, 0.634], ["O", 0.9928, 0.2232, 0.7237], ["O", 0.294, 0.7229, 0.8254], ["O", 0.7927, 0.6643, 0.9604], ["Al", 0.1668, 0.9727, 0.9464], ["O", 0.1197, 0.9187, 0.9104], ["O", 0.3712, 0.1792, 0.6337], ["O", 0.7433, 0.3959, 0.7207], ["O", 0.9552, 0.4391, 0.7438], ["Al", 0.9673, 0.2219, 0.8309], ["O", 0.8471, 0.7115, 0.8869], ["O", 0.192, 0.4193, 0.7527], ["O", 0.345, 0.2928, 0.8577], ["O", 0.5374, 0.7546, 0.8257], ["Be", 0.3024, 0.2338, 0.7015], ["O", 0.872, 0.7823, 0.83], ["Be", 0.1405, 0.3375, 0.7819], ["O", 0.4888, 0.9958, 0.6326], ["O", 0.02, 0.173, 0.924], ["O", 0.8706, 0.0494, 0.6781], ["Al", 0.3801, 0.4494, 0.8763], ["O", 0.1003, 0.7716, 0.8614], ["O", 0.6123, 0.0129, 0.8524], ["Al", 0.6003, 0.5701, 0.755], ["Al", 0.5121, 0.1569, 0.6484], ["Al", 0.0018, 0.0106, 0.689], ["Al", 0.9468, 0.823, 0.6427], ["Be", 0.7449, 0.1375, 0.8624], ["Al", 0.9682, 0.8399, 0.7462], ["Be", 0.3646, 0.8478, 0.8059], ["O", 0.8615, 0.5253, 0.8391], ["Be", 0.5214, 0.0727, 0.8412], ["Be", 0.3888, 0.5422, 0.6433], ["O", 0.2974, 0.8138, 0.7759], ["O", 0.4046, 0.6871, 0.6298], ["Be", 0.4435, 0.8656, 0.8947], ["Be", 0.5355, 0.0303, 0.7016], ["O", 0.9573, 0.8919, 0.7805], ["O", 0.0405, 0.6578, 0.8012], ["O", 0.0349, 0.9987, 0.9643], ["O", 0.3365, 0.6741, 0.7221], ["O", 0.227, 0.6942, 0.6674], ["O", 0.0861, 0.1783, 0.776], ["Be", 0.9129, 0.4216, 0.8482], ["O", 0.3803, 0.5494, 0.6757], ["O", 0.6778, 0.8931, 0.6337], ["Be", 0.1353, 0.738, 0.776], ["O", 0.441, 0.2529, 0.9113], ["Be", 0.5787, 0.8498, 0.855], ["O", 0.0853, 0.2463, 0.8592], ["O", 0.699, 0.827, 0.8678], ["O", 0.8853, 0.147, 0.9658], ["O", 0.3996, 0.946, 0.7213], ["Be", 0.4913, 0.5117, 0.6921], ["Al", 0.2984, 0.2674, 0.654], ["Al", 0.0015, 0.2973, 0.9448], ["O", 0.1738, 0.0934, 0.8239], ["Al", 0.0632, 0.6435, 0.6562], ["O", 0.8413, 0.3007, 0.6826], ["O", 0.2457, 0.3643, 0.6325], ["O", 0.7034, 0.6873, 0.7829], ["Al", 0.103, 0.171, 0.7401], ["O", 0.9847, 0.9881, 0.8753], ["O", 0.5397, 0.203, 0.86], ["O", 0.8988, 0.0429, 0.8221]]}, "structure_after_r2scan": {"lattice_angstrom": [[9.567, 5.524, 0.0], [-9.567, 5.524, 0.0], [0.0, 0.0, 47.186]], "sites_fractional": [["Ga", 0.0013, 0.5014, 0.5947], ["Ga", 0.1578, 0.8303, 0.5958], ["Ga", 0.9964, 0.0041, 0.593], ["Ga", 0.1763, 0.3398, 0.5964], ["Ga", 0.342, 0.6727, 0.5936], ["Ga", 0.3369, 0.1693, 0.595], ["Ga", 0.502, 0.5057, 0.5935], ["Ga", 0.667, 0.8417, 0.5961], ["Ga", 0.4991, 0.0014, 0.5936], ["Ga", 0.6681, 0.333, 0.5942], ["Ga", 0.8252, 0.6656, 0.5924], ["Ga", 0.835, 0.1679, 0.5929], ["N", 0.1688, 0.6692, 0.5826], ["N", 0.3274, 0.9977, 0.5821], ["N", 0.1692, 0.169, 0.5822], ["N", 0.3352, 0.5037, 0.5799], ["N", 0.5034, 0.8406, 0.5798], ["N", 0.503, 0.3363, 0.5812], ["N", 0.6647, 0.6748, 0.5801], ["N", 0.8322, 0.0028, 0.5796], ["N", 0.6667, 0.1676, 0.5802], ["N", 0.8335, 0.5012, 0.5812], ["N", 0.9962, 0.8345, 0.5806], ["N", 0.0065, 0.3373, 0.5818], ["Ga", 0.1673, 0.6672, 0.5401], ["Ga", 0.3322, 0.9994, 0.54], ["Ga", 0.1673, 0.1676, 0.5401], ["Ga", 0.3333, 0.5002, 0.5393], ["Ga", 0.5013, 0.8345, 0.5392], ["Ga", 0.5006, 0.334, 0.5397], ["Ga", 0.6659, 0.6685, 0.5393], ["Ga", 0.8322, 0.9995, 0.539], ["Ga", 0.6666, 0.1664, 0.5392], ["Ga", 0.8332, 0.4998, 0.5395], ["Ga", 0.9998, 0.8337, 0.5394], ["Ga", 0.0018, 0.334, 0.54], ["N", 0.0, 0.5, 0.526], ["N", 0.1667, 0.8333, 0.526], ["N", 0.0, 0.0, 0.526], ["N", 0.1667, 0.3333, 0.526], ["N", 0.3333, 0.6667, 0.526], ["N", 0.3333, 0.1667, 0.526], ["N", 0.5, 0.5, 0.526], ["N", 0.6667, 0.8333, 0.526], ["N", 0.5, 0.0, 0.526], ["N", 0.6667, 0.3333, 0.526], ["N", 0.8333, 0.6667, 0.526], ["N", 0.8333, 0.1667, 0.526], ["Ga", 0.0, 0.5, 0.4845], ["Ga", 0.1667, 0.8333, 0.4845], ["Ga", 0.0, 0.0, 0.4845], ["Ga", 0.1667, 0.3333, 0.4845], ["Ga", 0.3333, 0.6667, 0.4845], ["Ga", 0.3333, 0.1667, 0.4845], ["Ga", 0.5, 0.5, 0.4845], ["Ga", 0.6667, 0.8333, 0.4845], ["Ga", 0.5, 0.0, 0.4845], ["Ga", 0.6667, 0.3333, 0.4845], ["Ga", 0.8333, 0.6667, 0.4845], ["Ga", 0.8333, 0.1667, 0.4845], ["N", 0.1667, 0.6667, 0.471], ["N", 0.3333, 1.0, 0.471], ["N", 0.1667, 0.1667, 0.471], ["N", 0.3333, 0.5, 0.471], ["N", 0.5, 0.8333, 0.471], ["N", 0.5, 0.3333, 0.471], ["N", 0.6667, 0.6667, 0.471], ["N", 0.8333, 1.0, 0.471], ["N", 0.6667, 0.1667, 0.471], ["N", 0.8333, 0.5, 0.471], ["N", 0.0, 0.8333, 0.471], ["N", 1.0, 0.3333, 0.471], ["Ga", 0.1667, 0.6667, 0.4295], ["Ga", 0.3333, 1.0, 0.4295], ["Ga", 0.1667, 0.1667, 0.4295], ["Ga", 0.3333, 0.5, 0.4295], ["Ga", 0.5, 0.8333, 0.4295], ["Ga", 0.5, 0.3333, 0.4295], ["Ga", 0.6667, 0.6667, 0.4295], ["Ga", 0.8333, 1.0, 0.4295], ["Ga", 0.6667, 0.1667, 0.4295], ["Ga", 0.8333, 0.5, 0.4295], ["Ga", 0.0, 0.8333, 0.4295], ["Ga", 1.0, 0.3333, 0.4295], ["N", 0.0, 0.5, 0.4159], ["N", 0.1667, 0.8333, 0.4159], ["N", 0.0, 0.0, 0.4159], ["N", 0.1667, 0.3333, 0.4159], ["N", 0.3333, 0.6667, 0.4159], ["N", 0.3333, 0.1667, 0.4159], ["N", 0.5, 0.5, 0.4159], ["N", 0.6667, 0.8333, 0.4159], ["N", 0.5, 0.0, 0.4159], ["N", 0.6667, 0.3333, 0.4159], ["N", 0.8333, 0.6667, 0.4159], ["N", 0.8333, 0.1667, 0.4159], ["Ga", 0.0, 0.5, 0.3744], ["Ga", 0.1667, 0.8333, 0.3744], ["Ga", 0.0, 0.0, 0.3744], ["Ga", 0.1667, 0.3333, 0.3744], ["Ga", 0.3333, 0.6667, 0.3744], ["Ga", 0.3333, 0.1667, 0.3744], ["Ga", 0.5, 0.5, 0.3744], ["Ga", 0.6667, 0.8333, 0.3744], ["Ga", 0.5, 0.0, 0.3744], ["Ga", 0.6667, 0.3333, 0.3744], ["Ga", 0.8333, 0.6667, 0.3744], ["Ga", 0.8333, 0.1667, 0.3744], ["N", 0.1667, 0.6667, 0.3609], ["N", 0.3333, 1.0, 0.3609], ["N", 0.1667, 0.1667, 0.3609], ["N", 0.3333, 0.5, 0.3609], ["N", 0.5, 0.8333, 0.3609], ["N", 0.5, 0.3333, 0.3609], ["N", 0.6667, 0.6667, 0.3609], ["N", 0.8333, 1.0, 0.3609], ["N", 0.6667, 0.1667, 0.3609], ["N", 0.8333, 0.5, 0.3609], ["N", 0.0, 0.8333, 0.3609], ["N", 1.0, 0.3333, 0.3609], ["H", 0.3333, 1.0, 0.3393], ["H", 0.1667, 0.1667, 0.3393], ["H", 0.3333, 0.5, 0.3393], ["H", 0.5, 0.8333, 0.3393], ["H", 0.6667, 0.6667, 0.3393], ["H", 0.6667, 0.1667, 0.3393], ["H", 0.8333, 0.5, 0.3393], ["H", 0.0, 0.8333, 0.3393], ["H", 1.0, 0.3333, 0.3393], ["Ga", 0.9849, 0.4832, 0.9949], ["Ga", 0.1629, 0.8231, 0.9991], ["Ga", 0.0064, 0.9966, 0.0031], ["Ga", 0.1707, 0.3404, 0.0013], ["Ga", 0.3395, 0.6651, 0.9959], ["Ga", 0.3281, 0.16, 0.0013], ["Ga", 0.4978, 0.495, 1.0], ["Ga", 0.6704, 0.8317, 0.9994], ["Ga", 0.4971, 0.998, 0.0063], ["Ga", 0.6634, 0.3336, 0.0003], ["Ga", 0.8303, 0.6671, 0.9969], ["Ga", 0.8353, 0.1573, 0.0026], ["N", 0.1629, 0.6525, 0.0098], ["N", 0.3301, 0.9947, 0.015], ["N", 0.1689, 0.1716, 0.0145], ["N", 0.3371, 0.5031, 0.0142], ["N", 0.5012, 0.8328, 0.0129], ["N", 0.4966, 0.3276, 0.0143], ["N", 0.6615, 0.6623, 0.0134], ["N", 0.836, 0.9931, 0.0155], ["N", 0.6682, 0.1652, 0.0129], ["N", 0.8322, 0.4989, 0.0119], ["N", 0.9995, 0.8261, 0.0144], ["N", 0.9977, 0.3308, 0.0139], ["Ga", 0.1658, 0.6631, 0.0527], ["Ga", 0.3312, 0.9991, 0.0559], ["Ga", 0.1671, 0.1681, 0.0554], ["Ga", 0.3346, 0.5011, 0.0548], ["Ga", 0.4999, 0.8308, 0.0549], ["Ga", 0.4995, 0.3333, 0.0551], ["Ga", 0.6664, 0.6659, 0.0543], ["Ga", 0.8335, 0.9983, 0.0558], ["Ga", 0.668, 0.1681, 0.0554], ["Ga", 0.835, 0.5016, 0.0537], ["Ga", 0.9993, 0.8311, 0.0549], ["Ga", 0.0006, 0.335, 0.0548], ["N", 0.0, 0.5, 0.0686], ["N", 0.1667, 0.8333, 0.0686], ["N", 0.0, 0.0, 0.0686], ["N", 0.1667, 0.3333, 0.0686], ["N", 0.3333, 0.6667, 0.0686], ["N", 0.3333, 0.1667, 0.0686], ["N", 0.5, 0.5, 0.0686], ["N", 0.6667, 0.8333, 0.0686], ["N", 0.5, 0.0, 0.0686], ["N", 0.6667, 0.3333, 0.0686], ["N", 0.8333, 0.6667, 0.0686], ["N", 0.8333, 0.1667, 0.0686], ["Ga", 0.0, 0.5, 0.1101], ["Ga", 0.1667, 0.8333, 0.1101], ["Ga", 0.0, 0.0, 0.1101], ["Ga", 0.1667, 0.3333, 0.1101], ["Ga", 0.3333, 0.6667, 0.1101], ["Ga", 0.3333, 0.1667, 0.1101], ["Ga", 0.5, 0.5, 0.1101], ["Ga", 0.6667, 0.8333, 0.1101], ["Ga", 0.5, 0.0, 0.1101], ["Ga", 0.6667, 0.3333, 0.1101], ["Ga", 0.8333, 0.6667, 0.1101], ["Ga", 0.8333, 0.1667, 0.1101], ["N", 0.1667, 0.6667, 0.1236], ["N", 0.3333, 1.0, 0.1236], ["N", 0.1667, 0.1667, 0.1236], ["N", 0.3333, 0.5, 0.1236], ["N", 0.5, 0.8333, 0.1236], ["N", 0.5, 0.3333, 0.1236], ["N", 0.6667, 0.6667, 0.1236], ["N", 0.8333, 1.0, 0.1236], ["N", 0.6667, 0.1667, 0.1236], ["N", 0.8333, 0.5, 0.1236], ["N", 0.0, 0.8333, 0.1236], ["N", 1.0, 0.3333, 0.1236], ["Ga", 0.1667, 0.6667, 0.1651], ["Ga", 0.3333, 1.0, 0.1651], ["Ga", 0.1667, 0.1667, 0.1651], ["Ga", 0.3333, 0.5, 0.1651], ["Ga", 0.5, 0.8333, 0.1651], ["Ga", 0.5, 0.3333, 0.1651], ["Ga", 0.6667, 0.6667, 0.1651], ["Ga", 0.8333, 1.0, 0.1651], ["Ga", 0.6667, 0.1667, 0.1651], ["Ga", 0.8333, 0.5, 0.1651], ["Ga", 0.0, 0.8333, 0.1651], ["Ga", 1.0, 0.3333, 0.1651], ["N", 0.0, 0.5, 0.1787], ["N", 0.1667, 0.8333, 0.1787], ["N", 0.0, 0.0, 0.1787], ["N", 0.1667, 0.3333, 0.1787], ["N", 0.3333, 0.6667, 0.1787], ["N", 0.3333, 0.1667, 0.1787], ["N", 0.5, 0.5, 0.1787], ["N", 0.6667, 0.8333, 0.1787], ["N", 0.5, 0.0, 0.1787], ["N", 0.6667, 0.3333, 0.1787], ["N", 0.8333, 0.6667, 0.1787], ["N", 0.8333, 0.1667, 0.1787], ["Ga", 0.0, 0.5, 0.2202], ["Ga", 0.1667, 0.8333, 0.2202], ["Ga", 0.0, 0.0, 0.2202], ["Ga", 0.1667, 0.3333, 0.2202], ["Ga", 0.3333, 0.6667, 0.2202], ["Ga", 0.3333, 0.1667, 0.2202], ["Ga", 0.5, 0.5, 0.2202], ["Ga", 0.6667, 0.8333, 0.2202], ["Ga", 0.5, 0.0, 0.2202], ["Ga", 0.6667, 0.3333, 0.2202], ["Ga", 0.8333, 0.6667, 0.2202], ["Ga", 0.8333, 0.1667, 0.2202], ["N", 0.1667, 0.6667, 0.2337], ["N", 0.3333, 1.0, 0.2337], ["N", 0.1667, 0.1667, 0.2337], ["N", 0.3333, 0.5, 0.2337], ["N", 0.5, 0.8333, 0.2337], ["N", 0.5, 0.3333, 0.2337], ["N", 0.6667, 0.6667, 0.2337], ["N", 0.8333, 1.0, 0.2337], ["N", 0.6667, 0.1667, 0.2337], ["N", 0.8333, 0.5, 0.2337], ["N", 0.0, 0.8333, 0.2337], ["N", 1.0, 0.3333, 0.2337], ["H", 0.3333, 1.0, 0.2553], ["H", 0.1667, 0.1667, 0.2553], ["H", 0.3333, 0.5, 0.2553], ["H", 0.5, 0.8333, 0.2553], ["H", 0.6667, 0.6667, 0.2553], ["H", 0.6667, 0.1667, 0.2553], ["H", 0.8333, 0.5, 0.2553], ["H", 0.0, 0.8333, 0.2553], ["H", 1.0, 0.3333, 0.2553], ["O", 0.1232, 0.8272, 0.7506], ["Al", 0.3624, 0.5707, 0.7462], ["Be", 0.4042, 0.2545, 0.7563], ["O", 0.9102, 0.3929, 0.9566], ["Al", 0.1335, 0.674, 0.8372], ["O", 0.4133, 0.3487, 0.6836], ["O", 0.4527, 0.5906, 0.777], ["Al", 0.5537, 0.635, 0.8089], ["O", 0.6113, 0.69, 0.9235], ["Be", 0.8399, 0.7819, 0.7985], ["O", 0.7115, 0.8701, 0.9617], ["Al", 0.9919, 0.1509, 0.8891], ["Be", 0.4309, 0.1256, 0.8004], ["Al", 0.4667, 0.2971, 0.9477], ["Be", 0.2072, 0.2006, 0.8479], ["Al", 0.8207, 0.6636, 0.6969], ["Al", 0.5057, 0.8548, 0.6496], ["O", 0.6756, 0.298, 0.6335], ["O", 0.1059, 0.3696, 0.8116], ["Al", 0.5222, 0.3538, 0.845], ["O", 0.4443, 0.7715, 0.8751], ["O", 0.8271, 0.7007, 0.7325], ["Be", 0.889, 0.5463, 0.8058], ["O", 0.4103, 0.6729, 0.9596], ["O", 0.2829, 0.2315, 0.7339], ["Be", 0.3926, 0.6884, 0.8464], ["Al", 0.9232, 0.4619, 0.7074], ["O", 0.0183, 0.0005, 0.7268], ["Be", 0.8123, 0.4297, 0.7535], ["Al", 0.9201, 0.6982, 0.8562], ["O", 0.1747, 0.1444, 0.6801], ["Be", 0.6086, 0.4043, 0.7944], ["O", 0.4462, 0.4351, 0.9623], ["O", 0.5168, 0.5261, 0.632], ["O", 0.5676, 0.5218, 0.8744], ["O", 0.0811, 0.7875, 0.6336], ["Be", 0.6929, 0.074, 0.9109], ["Al", 0.8448, 0.1609, 0.7032], ["O", 0.0751, 0.5068, 0.8522], ["O", 0.1747, 0.3996, 0.9633], ["Be", 0.9654, 0.8811, 0.9009], ["O", 0.513, 0.8921, 0.6854], ["Al", 0.2567, 0.5929, 0.6904], ["O", 0.1859, 0.8483, 0.9621], ["O", 0.5336, 0.3949, 0.7638], ["Be", 0.7541, 0.7538, 0.9424], ["Al", 0.8616, 0.9199, 0.8503], ["O", 0.3228, 0.1406, 0.9622], ["Be", 0.74, 0.3081, 0.943], ["Be", 0.831, 0.0258, 0.6457], ["Al", 0.0451, 0.0505, 0.8016], ["Al", 0.9005, 0.0173, 0.9471], ["Be", 0.064, 0.3993, 0.7337], ["O", 0.934, 0.5982, 0.6841], ["O", 0.0919, 0.4711, 0.7019], ["O", 0.4301, 0.0095, 0.8181], ["O", 0.5278, 0.2677, 0.8118], ["O", 0.6581, 0.5955, 0.6801], ["O", 0.4965, 0.5594, 0.7258], ["Al", 0.3124, 0.9449, 0.7532], ["O", 0.5764, 0.9258, 0.9195], ["O", 0.8219, 0.1293, 0.8892], ["O", 0.7994, 0.6729, 0.6314], ["Al", 0.3509, 0.5053, 0.9437], ["O", 0.6302, 0.3192, 0.9618], ["O", 0.3784, 0.9712, 0.8933], ["O", 0.668, 0.1991, 0.9181], ["O", 0.9364, 0.8368, 0.6798], ["Be", 0.1742, 0.4489, 0.8425], ["Al", 0.8404, 0.3181, 0.6468], ["O", 0.3737, 0.1101, 0.7688], ["Be", 0.4112, 0.829, 0.7114], ["Be", 0.6734, 0.2557, 0.7064], ["O", 0.779, 0.4627, 0.7835], ["O", 0.3279, 0.524, 0.8496], ["Al", 0.5055, 0.1603, 0.8974], ["O", 0.6863, 0.1235, 0.718], ["Al", 0.675, 0.6881, 0.8892], ["O", 0.5805, 0.4976, 0.8193], ["O", 0.9564, 0.9816, 0.6317], ["O", 0.8505, 0.1752, 0.6321], ["O", 0.3108, 0.4544, 0.9096], ["Be", 0.5797, 0.8036, 0.9371], ["O", 0.8672, 0.8873, 0.9234], ["Be", 0.6559, 0.5953, 0.6482], ["O", 0.8464, 0.2694, 0.8423], ["Be", 0.2105, 0.8961, 0.8881], ["O", 0.544, 0.1667, 0.6849], ["O", 0.9772, 0.4867, 0.6345], ["O", 0.9938, 0.2284, 0.7247], ["O", 0.3007, 0.7328, 0.828], ["O", 0.8003, 0.6685, 0.9604], ["Al", 0.1704, 0.9804, 0.9465], ["O", 0.127, 0.9292, 0.9106], ["O", 0.3718, 0.1829, 0.6346], ["O", 0.7433, 0.4014, 0.7211], ["O", 0.9552, 0.4443, 0.7443], ["Al", 0.9732, 0.2303, 0.8307], ["O", 0.8536, 0.7211, 0.8871], ["O", 0.1931, 0.4274, 0.7534], ["O", 0.3507, 0.2973, 0.8591], ["O", 0.5419, 0.7615, 0.8276], ["Be", 0.3035, 0.2375, 0.7025], ["O", 0.8758, 0.7901, 0.8306], ["Be", 0.1447, 0.3457, 0.7825], ["O", 0.488, 0.9989, 0.6333], ["O", 0.0215, 0.1858, 0.9248], ["O", 0.8699, 0.0514, 0.679], ["Al", 0.3844, 0.4537, 0.8775], ["O", 0.1065, 0.7797, 0.8624], ["O", 0.6157, 0.0207, 0.8545], ["Al", 0.5955, 0.5738, 0.7567], ["Al", 0.5123, 0.1603, 0.6494], ["Al", 0.0023, 0.0139, 0.69], ["Al", 0.9474, 0.8262, 0.6435], ["Be", 0.751, 0.1471, 0.8625], ["Al", 0.975, 0.846, 0.7469], ["Be", 0.3689, 0.8582, 0.8085], ["O", 0.8663, 0.5327, 0.8399], ["Be", 0.5273, 0.084, 0.8434], ["Be", 0.39, 0.5474, 0.6441], ["O", 0.3051, 0.8238, 0.7782], ["O", 0.4032, 0.6903, 0.6303], ["Be", 0.4563, 0.8797, 0.8957], ["Be", 0.5381, 0.0361, 0.7026], ["O", 0.9609, 0.8974, 0.7812], ["O", 0.0468, 0.6627, 0.8024], ["O", 0.0396, 0.0095, 0.9647], ["O", 0.3368, 0.681, 0.7228], ["O", 0.2285, 0.7005, 0.668], ["O", 0.0899, 0.1859, 0.7769], ["Be", 0.9171, 0.4279, 0.8482], ["O", 0.3825, 0.5571, 0.6764], ["O", 0.6764, 0.8956, 0.6344], ["Be", 0.1428, 0.7459, 0.7775], ["O", 0.45, 0.262, 0.913], ["Be", 0.5849, 0.8581, 0.8564], ["O", 0.0917, 0.2575, 0.8595], ["O", 0.7077, 0.8391, 0.869], ["O", 0.8757, 0.1467, 0.9653], ["O", 0.405, 0.9539, 0.723], ["Be", 0.4919, 0.5177, 0.6934], ["Al", 0.2977, 0.2706, 0.6551], ["Al", 0.0061, 0.3027, 0.9482], ["O", 0.1773, 0.0984, 0.8246], ["Al", 0.0638, 0.6462, 0.6568], ["O", 0.8442, 0.3046, 0.6831], ["O", 0.2448, 0.3668, 0.6333], ["O", 0.7039, 0.6954, 0.7835], ["Al", 0.1042, 0.1759, 0.7409], ["O", 0.9904, 0.0007, 0.8763], ["O", 0.5572, 0.2193, 0.8624], ["O", 0.9049, 0.0509, 0.8227]]}, "definitions": "The barrier for holes is the channel's valence edge less the insulator's, and that for electrons is the insulator's conduction edge less the channel's. By our own rule, the glass's valence edge passes over one filled level for every 20 anions, which in oxides usually puts it 0.2 to 0.7 eV under the highest, and with nitrogen can put it further. Its conduction edge passes over up to as many empty levels that are spread over fewer than ten atoms.", "run_times": ["r²SCAN and HSE06 on the channel's crystal (4 atoms): 11 s on 16 vCPUs (Intel Xeon).", "melt, quench and vibrations of the glass with PET-MAD, 6 runs (135 atoms): 2,128 to 3,064 s each on 4 vCPUs (AMD EPYC).", "r²SCAN relaxation of the glass in the DFT code, 6 runs (135 atoms): 170 to 282 s each on 16 vCPUs (AMD EPYC, Intel Xeon).", "levels of the glass in the DFT code, once with HSE06 and twice with dielectric-dependent PBE0, 6 runs (135 atoms): 142 to 281 s each on 16 vCPUs (AMD EPYC, Intel Xeon).", "melt and quench of the insulator on the channel with PET-MAD, 10 runs (321 atoms): 1,097 to 2,917 s each on 16 vCPUs (AMD EPYC, Intel Xeon).", "r²SCAN relaxation of the stack in the DFT code, 10 runs (411 atoms): 335 to 774 s each on 16 vCPUs (AMD EPYC, Intel Xeon)."]}